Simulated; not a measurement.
{"formula": "URu2Si2", "space_group": "I4/mmm", "property": "relaxed structure and ground state", "method": {"name": "PBEsol", "program": "dft", "in_general": "The crystal is relaxed with density functional theory in a plane-wave PAW code, using PBEsol, a GGA functional, with spin. DFT starts from a learned potential's guess (PET-MAD or PET-OMat) where that lies near the starting structure, and from the starting structure too where the guess goes far. A few collinear magnetic orders are tried wherever a moment survives, and the relaxation keeps the starting symmetry unless such an order lowers it. All this is at 0 K, for perfectly ordered crystals, without zero-point energy, spin–orbit coupling, a Hubbard U or long-range dispersion forces.", "caveats": ["The moments on uranium are the spins alone, without the orbital moment, which opposes the spin and is usually as large or larger. The real moments on uranium, and their order, may be quite different, and in many such metals they vanish.", "Spin–orbit coupling, which is left out, splits the 5f bands of uranium, and DFT can miss strong correlation in them, so the real states at the Fermi level may be quite different."]}, "notes": ["The moments on uranium are the spins alone, without the orbital moment, which opposes the spin and is usually as large or larger. The real moments on uranium, and their order, may be quite different, and in many such metals they vanish.", "Uranium has no stable isotope, so this crystal is radioactive."], "structure": {"cell": {"a": 4.101, "c": 9.474}, "sites": [["U", "2a", 0, 0, 0], ["Ru", "4d", 0, 0.5, 0.25], ["Si", "4e", 0, 0, 0.3742]], "relaxed_in": "PBEsol", "starting_structure": "a measured one from the Crystallography Open Database", "before_relaxation": {"space_group": "I4/mmm", "cell": {"a": 4.13, "c": 9.6}, "sites": [["U", "2a", 0, 0, 0], ["Ru", "4d", 0, 0.5, 0.25], ["Si", "4e", 0, 0, 0.371]]}}, "values": {"volume_Å3_per_atom": 15.93, "density_g_per_cm3": 10.35, "formation_energy_eV_per_atom": -0.629, "band_gap_eV": 0.0, "magnetic_order": "antiferromagnetic", "net_spin_moment_μB_per_formula_unit": 0.0, "largest_atomic_spin_moment_μB": 1.58}, "measured": ["Measured at an unlisted temperature: a = 4.130 Å and c = 9.600 Å (Burlet et al., Journal of Magnetism and Magnetic Materials 108, 202, 1992; COD 1539916). The relaxed volume is 2.7% smaller. In the measured cell, the relaxed fractional coordinates put every atom within 0.04 Å of its measured place."], "notes_on_the_results": {"notes": ["Relaxed URu₂Si₂: space group I4/mmm, 5 atoms in the primitive cell, 15.93 Å³ per atom, 10.35 g/cm³", "Neighbours: U has 8 Ru at 3.13 Å and 8 Si at 3.14 Å [2 more Si at 3.55 Å]. Ru has 4 Si at 2.36 Å, 4 Ru at 2.90 Å and 4 U at 3.13 Å. Si has 4 Ru at 2.36 Å, 1 Si at 2.38 Å and 4 U at 3.14 Å [1 more U at 3.55 Å].", "Formation energy: −0.629 eV per atom, from α-U (space group Cmcm), hcp Ru (space group P6_3/mmc) and Si (space group Fd-3m).", "Magnetism: antiferromagnetic, with no net moment. Spins are opposed in all of the U–U pairs at 4.10 Å and in half at 5.55 Å. The spins form alternating (110) layers, 2.9 Å apart. The moments within atomic spheres, whose radii are about 0.4 of each atom's shortest bond and so grow with it, are U ±1.58 μB.", "This is the lowest state found from five collinear starts. On the structure relaxed from parallel spins, rougher runs with fewer k-points give the states these energies in meV per U, by the share of U–U pairs that are opposed: this order (all at 4.10 Å and half at 5.55 Å), −18.6; parallel, 0; half at 4.10 Å and half at 5.55 Å, +5.1; no moments, +68. With each relaxed and with the full k-points, this state lies 19.5 meV per U below parallel spins. The list leaves out further states, from +68 up.", "Band gap (PBEsol): none, so it is a metal. The density of states at the Fermi level, averaged over about 0.1 eV, is 1.01 per eV per atom. Spin–orbit coupling, which is left out, splits the 5f bands of uranium, and DFT can miss strong correlation in them, so the real states at the Fermi level may be quite different."]}, "run_times": {"this_calculation": ["PBEsol single point, 12 runs: from 2 s (5 atoms, 400 k-points, light settings) to 95 s (10 atoms, 576 k-points, spin-polarised) on 4 vCPUs, summing to 4.4 min.", "PBEsol relaxation (5 atoms, 512 k-points, spin-polarised, 6 steps): 53 s on 4 vCPUs (Intel Xeon).", "PBEsol relaxation (10 atoms, 576 k-points, spin-polarised, 4 steps): 59 s on 16 vCPUs (AMD EPYC).", "PBEsol single point with band energies (10 atoms, 576 k-points, bands at 240 k-points, spin-polarised): 69 s on 16 vCPUs (AMD EPYC).", "Together these used 55 vCPU-minutes."]}}